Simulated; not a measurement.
{"material": "amorphous Hf₅₅Ba₃₉La₆ oxide", "family": "optical oxide films and glasses", "design": {"base": "Hf", "second": "Ba", "second_percent": 39, "third": "La", "third_percent": 6, "fourth": null, "fourth_percent": 0}, "nominal_atomic_percent": {"Ba": 15.12, "Hf": 21.32, "La": 2.33, "O": 61.24}, "method": "The learned potential PET-MAD-S 1.6 cooled 6 melts of about 99 atoms (starting temperature 4400 to 4500 K) at 98 to 99 K/ps, with its pressure corrected to DFT's, to 45% of their starting temperature, and then to 300 K in a few ps. r²SCAN+rVV10 then relaxed each glass's atoms and volume at 0 K. Springs kept the hot anions from pairing. So fast a quench leaves more disorder than a real glass has, and the composition may really crystallise or unmix. VASP then calculated the cells in r²SCAN+rVV10 at one k-point, without spin. A cell counts as relaxed if no force is over 0.15 eV/Å. A learned potential proposes how the ions follow a strain or a field, and directions in which it slides are pinned. That can leave one cell's modulus a fifth too high. The moduli are Voigt's averages, an upper bound. Neighbours are counted within 1.32 times the cation's usual distance to its three nearest anions, and their means are over the cations. The mean bond length averages each kind of bond's median. The formation energy is from the elements' crystals and molecules, whose runs had their own cutoff and k-meshes, with no correction. The electrons' responses are plain r²SCAN's. The spectrum is of independent electrons on a finer mesh, with the empty bands raised by HSE06's shift. Tauc's line is fitted where α is 30,000 to 200,000 per cm, and no gap is given where it ends well below the cells' lowest transitions. The index is at 633 nm, from ε∞ in a finite field, with that spectrum's dispersion.", "check_against_measurements": {"summary": "Against measurements on dense films and bulk glasses of oxides and oxynitrides, this method's mean error, and its root-mean-square error in a change, were: density 1% low and 5% (45 cases); Young's modulus 18% low and 21% (29 cases); index 1% high and 3% (34 cases); dielectric constant κ 3% low and 37% (76 cases); Tauc gap 13% low and 23% (31 cases, and 1 with no value). Over amorphous materials of all sorts, they were 1% high and 2% for 50 bond lengths, and 1% high and 13% for 53 coordination numbers. No formation energy or thermal conductivity was compared.", "properties": {"density": {"bar": "met", "least_change_taken_as_resolved": "12%"}, "Young's modulus": {"bar": "missed, with an error in a change of 21% (23% among films), against a bar of 11% and 64% for predicting no change", "least_change_taken_as_resolved": "26%"}, "refractive index": {"bar": "missed, with an error in a change of 4.1% among films, against a bar of 3.5% and 19% for predicting no change", "least_change_taken_as_resolved": "7%"}, "dielectric constant κ": {"bar": "missed, with an error in a change of 37% (45% among films), against a bar of 15% and 90% for predicting no change", "least_change_taken_as_resolved": "57%"}, "Tauc gap": {"bar": "missed, with an error in a change of 23%, against a bar of 9% and 39% for predicting no change", "least_change_taken_as_resolved": "26%"}, "mean bond length": {"bar": "missed, with an error in a change of 2.7% among films, against a bar of 2% and 22% for predicting no change", "least_change_taken_as_resolved": "4%"}, "mean coordination number": {"bar": "missed, with an error in a change of 13% (15% among films), against a bar of 10% and 69% for predicting no change", "least_change_taken_as_resolved": "17%"}}}, "density_g_per_cm3": {"mean": 7.3, "standard_error": 0.061, "cells": 6}, "youngs_modulus_gpa": {"mean": 80.206, "standard_error": 2.799, "cells": 6}, "refractive_index": {"mean": 1.938, "standard_error": 0.007, "cells": 4}, "static_dielectric_constant": {"mean": 15.485, "standard_error": 0.661, "cells": 4}, "tauc_gap_ev": {"mean": 5.383, "standard_error": 0.079, "cells": 4}, "mean_coordination": {"mean": 6.377, "standard_error": 0.054, "cells": 6}, "mean_bond_length_angstrom": {"mean": 2.403, "standard_error": 0.008, "cells": 6}, "formation_energy_ev_per_atom": {"mean": -3.557, "standard_error": 0.005, "cells": 6}, "reuss_lower_bound_on_youngs_modulus_gpa": 63.567, "neighbours": {"Ba": {"O": {"number": 7.189, "median_distance_angstrom": 2.757}}, "Hf": {"O": {"number": 5.74, "median_distance_angstrom": 2.078}}, "La": {"O": {"number": 6.929, "median_distance_angstrom": 2.48}}, "O": {"Ba": {"number": 1.773, "median_distance_angstrom": 2.757}, "Hf": {"number": 1.997, "median_distance_angstrom": 2.078}, "La": {"number": 0.266, "median_distance_angstrom": 2.48}}}, "spectrum": {"note": "Near and below the gap it includes the defect states that so fast a quench leaves.", "photon_energy_ev": [4.4, 4.9, 5.4, 5.9, 6.4, 6.9, 7.4, 7.9, 8.4], "epsilon_2": [0.0, 0.006, 0.07, 0.336, 1.203, 2.422, 3.503, 4.126, 4.498]}, "notes_on_the_results": {"remarks": ["HSE06's highest filled and lowest empty levels at Γ, which may be a defect's, lie 4.65, 4.77, 5.08, 5.00 eV apart in the cells. It puts the six levels on each side of the gap 1.06 eV further apart, on average, than r²SCAN does.", "Tauc's line is fitted to the cells' mean r²SCAN spectrum of independent electrons, raised by that much, where α is 30,000 to 200,000 cm⁻¹. α first reaches 10,000 cm⁻¹ at 5.45 eV and 100,000 cm⁻¹ at 6.25 eV.", "The cells' own indices are 1.940, 1.957, 1.929, 1.926, and those cells' mean density is 7.236 g/cm³."]}, "run_times": ["melt and quench on the learned potential PET-MAD-S 1.6 (with VASP's single points, to correct its pressure), 6 runs (98 to 103 atoms): 7,139 to 10,139 s each on 4 vCPUs (AMD EPYC).", "r²SCAN+rVV10 relaxation in VASP, 6 runs (98 to 103 atoms): 492 to 2,035 s each on 16 vCPUs (AMD EPYC, Intel Xeon).", "r²SCAN response to a field in VASP, 4 runs (98 atoms): 1,426 to 4,877 s each on 16 vCPUs (AMD EPYC, Intel Xeon).", "r²SCAN+rVV10 force constants in VASP, 4 runs (98 atoms): 925 to 1,430 s each on 16 vCPUs (AMD EPYC).", "r²SCAN+rVV10 elastic constants in VASP, 6 runs (98 to 103 atoms): 1,380 to 5,037 s each on 16 vCPUs (AMD EPYC).", "HSE06 levels in VASP, 4 runs (98 atoms): 413 to 526 s each on 16 vCPUs (AMD EPYC).", "r²SCAN optical spectrum in VASP, 4 runs (98 atoms): 828 to 1,921 s each on 16 vCPUs (AMD EPYC, Intel Xeon)."]}